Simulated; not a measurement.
{"series": "dissociative adsorption, as the face changes (reaction: Ga(CH₃)₃(g) → Ga(CH₃)₂* + CH₃*; crystal: InAs; cover of the other sites: none)", "what_changes": "the face", "about": "These values are gathered from the members' own records, and the series may have further members that aren't given here. A pair of members is compared in the methods that have both. The methods disagree on it if two put it in opposite orders, each by more than any stated margin, and it's otherwise too close to tell if one is within that margin. Signs are counted likewise. A percentage is null where the mean size is within the margin. Agreement between methods doesn't show that they're right.", "quantities": [{"quantity": "the barrier from the lowest earlier minimum on the surface to the saddle, in eV", "methods_and_checks": ["Plane-wave PAW DFT on slabs in the DFT code, with no zero-point terms. A learned potential proposed the structures, r²SCAN+rVV10 converged them, and any other method is a single point on those. This sort of step missed our check against measurements. Against 3 measured activation energies of hydrides' and HCl's sticking on Si(001) and Ge(001), with zero-point terms added and the lowest of our mechanisms for each, r²SCAN+rVV10 was off by 0.33 eV on average (98% of their mean size), and too low in each. On the same structures the error was 0.26 eV (77%) in HSE06-D3(BJ), 0.21 eV (62%) in rev-vdW-DF2, 0.19 eV (57%) in RPBE. An apparent activation energy of sticking is only a rough measure of the saddle's energy from the gas. RPBE has no dispersion term, so can put a state that dispersion binds, as it does a large adsorbed molecule, far too high. The methods' agreement is therefore also counted without it."], "members": [{"member": "(001)-β2(2×4), at the two atoms of one dimer (bare As and bare As)", "r²SCAN+rVV10": 1.36, "HSE06-D3(BJ)": 1.39, "rev-vdW-DF2": 1.18, "RPBE": 1.15}, {"member": "(110), at two bonded surface atoms (bare In and bare As)", "r²SCAN+rVV10": 0.41, "HSE06-D3(BJ)": 0.43, "rev-vdW-DF2": 0.43, "RPBE": 0.34, "ωB97M-V": 0.35}, {"member": "(111)B-2×2, at two atoms of one trimer (bare As and bare As)", "note": "Its own record lists a doubt. In its lowest product a fragment is also bonded to a further atom of the surface, and other members may have missed such a form. ", "r²SCAN+rVV10": 1.52, "HSE06-D3(BJ)": 1.59, "rev-vdW-DF2": 1.45, "RPBE": 1.59}], "agreement": {"margin": 0.03, "all methods but RPBE": {"on_each_member's_sign": {"agree": 3, "disagree": 0}, "on_each_pair's_order": {"agree": 3, "disagree": 0}}, "all methods": {"on_each_member's_sign": {"agree": 3, "disagree": 0}, "on_each_pair's_order": {"agree": 3, "disagree": 0}}, "HSE06-D3(BJ) against r²SCAN+rVV10": {"on_each_member's_sign": {"agree": 3, "disagree": 0}, "on_each_pair's_order": {"agree": 3, "disagree": 0}, "mean_difference": 0.04, "mean_absolute_difference_as_percent_of_the_mean_size": 3.6, "mean_absolute_difference_in_changes_between_members_as_percent_of_their_mean_size": 4.5}, "rev-vdW-DF2 against r²SCAN+rVV10": {"on_each_member's_sign": {"agree": 3, "disagree": 0}, "on_each_pair's_order": {"agree": 3, "disagree": 0}, "mean_difference": -0.0767, "mean_absolute_difference_as_percent_of_the_mean_size": 8.2, "mean_absolute_difference_in_changes_between_members_as_percent_of_their_mean_size": 18.0}, "RPBE against r²SCAN+rVV10": {"on_each_member's_sign": {"agree": 3, "disagree": 0}, "on_each_pair's_order": {"agree": 3, "disagree": 0}, "mean_difference": -0.07, "mean_absolute_difference_as_percent_of_the_mean_size": 10.6, "mean_absolute_difference_in_changes_between_members_as_percent_of_their_mean_size": 25.2}}}, {"quantity": "the largest rise on the whole way from the reactants to the products, any desorption included, in eV", "methods_and_checks": ["Plane-wave PAW DFT on slabs in the DFT code, with no zero-point terms. A learned potential proposed the structures, r²SCAN+rVV10 converged them, and any other method is a single point on those. This sort of step missed our check against measurements. Against 3 measured activation energies of hydrides' and HCl's sticking on Si(001) and Ge(001), with zero-point terms added and the lowest of our mechanisms for each, r²SCAN+rVV10 was off by 0.33 eV on average (98% of their mean size), and too low in each. On the same structures the error was 0.26 eV (77%) in HSE06-D3(BJ), 0.21 eV (62%) in rev-vdW-DF2, 0.19 eV (57%) in RPBE. An apparent activation energy of sticking is only a rough measure of the saddle's energy from the gas. RPBE has no dispersion term, so can put a state that dispersion binds, as it does a large adsorbed molecule, far too high. The methods' agreement is therefore also counted without it."], "members": [{"member": "(001)-β2(2×4), at the two atoms of one dimer (bare As and bare As)", "r²SCAN+rVV10": 1.36, "HSE06-D3(BJ)": 1.39, "rev-vdW-DF2": 1.18, "RPBE": 1.4}, {"member": "(110), at two bonded surface atoms (bare In and bare As)", "r²SCAN+rVV10": 0.41, "HSE06-D3(BJ)": 0.43, "rev-vdW-DF2": 0.43, "RPBE": 0.47, "ωB97M-V": 0.35}, {"member": "(111)B-2×2, at two atoms of one trimer (bare As and bare As)", "note": "Its own record lists a doubt. In its lowest product a fragment is also bonded to a further atom of the surface, and other members may have missed such a form. ", "r²SCAN+rVV10": 1.52, "HSE06-D3(BJ)": 1.59, "rev-vdW-DF2": 1.45, "RPBE": 1.87}], "agreement": {"margin": 0.03, "all methods but RPBE": {"on_each_member's_sign": {"agree": 3, "disagree": 0}, "on_each_pair's_order": {"agree": 3, "disagree": 0}}, "all methods": {"on_each_member's_sign": {"agree": 3, "disagree": 0}, "on_each_pair's_order": {"agree": 3, "disagree": 0}}, "HSE06-D3(BJ) against r²SCAN+rVV10": {"on_each_member's_sign": {"agree": 3, "disagree": 0}, "on_each_pair's_order": {"agree": 3, "disagree": 0}, "mean_difference": 0.04, "mean_absolute_difference_as_percent_of_the_mean_size": 3.6, "mean_absolute_difference_in_changes_between_members_as_percent_of_their_mean_size": 4.5}, "rev-vdW-DF2 against r²SCAN+rVV10": {"on_each_member's_sign": {"agree": 3, "disagree": 0}, "on_each_pair's_order": {"agree": 3, "disagree": 0}, "mean_difference": -0.0767, "mean_absolute_difference_as_percent_of_the_mean_size": 8.2, "mean_absolute_difference_in_changes_between_members_as_percent_of_their_mean_size": 18.0}, "RPBE against r²SCAN+rVV10": {"on_each_member's_sign": {"agree": 3, "disagree": 0}, "on_each_pair's_order": {"agree": 3, "disagree": 0}, "mean_difference": 0.15, "mean_absolute_difference_as_percent_of_the_mean_size": 13.7, "mean_absolute_difference_in_changes_between_members_as_percent_of_their_mean_size": 27.9}}}, {"quantity": "the saddle's energy from the gas, in eV", "methods_and_checks": ["Plane-wave PAW DFT on slabs in the DFT code, with no zero-point terms. A learned potential proposed the structures, r²SCAN+rVV10 converged them, and any other method is a single point on those. This sort of step missed our check against measurements. Against 3 measured activation energies of hydrides' and HCl's sticking on Si(001) and Ge(001), with zero-point terms added and the lowest of our mechanisms for each, r²SCAN+rVV10 was off by 0.33 eV on average (98% of their mean size), and too low in each. On the same structures the error was 0.26 eV (77%) in HSE06-D3(BJ), 0.21 eV (62%) in rev-vdW-DF2, 0.19 eV (57%) in RPBE. An apparent activation energy of sticking is only a rough measure of the saddle's energy from the gas. RPBE has no dispersion term, so can put a state that dispersion binds, as it does a large adsorbed molecule, far too high. The methods' agreement is therefore also counted without it."], "members": [{"member": "(001)-β2(2×4), at the two atoms of one dimer (bare As and bare As)", "r²SCAN+rVV10": 0.53, "HSE06-D3(BJ)": 0.47, "rev-vdW-DF2": 0.62, "RPBE": 1.4}, {"member": "(110), at two bonded surface atoms (bare In and bare As)", "r²SCAN+rVV10": -0.65, "HSE06-D3(BJ)": -0.76, "rev-vdW-DF2": -0.38, "RPBE": 0.47, "ωB97M-V": -0.66}, {"member": "(111)B-2×2, at two atoms of one trimer (bare As and bare As)", "note": "Its own record lists a doubt. In its lowest product a fragment is also bonded to a further atom of the surface, and other members may have missed such a form. ", "r²SCAN+rVV10": 0.89, "HSE06-D3(BJ)": 0.79, "rev-vdW-DF2": 0.92, "RPBE": 1.87}], "agreement": {"margin": 0.03, "all methods but RPBE": {"on_each_member's_sign": {"agree": 3, "disagree": 0}, "on_each_pair's_order": {"agree": 3, "disagree": 0}}, "all methods": {"on_each_member's_sign": {"agree": 2, "disagree": 1}, "on_each_pair's_order": {"agree": 3, "disagree": 0}}, "HSE06-D3(BJ) against r²SCAN+rVV10": {"on_each_member's_sign": {"agree": 3, "disagree": 0}, "on_each_pair's_order": {"agree": 3, "disagree": 0}, "mean_difference": -0.09, "mean_absolute_difference_as_percent_of_the_mean_size": 13.0, "mean_absolute_difference_in_changes_between_members_as_percent_of_their_mean_size": 3.2}, "rev-vdW-DF2 against r²SCAN+rVV10": {"on_each_member's_sign": {"agree": 3, "disagree": 0}, "on_each_pair's_order": {"agree": 3, "disagree": 0}, "mean_difference": 0.13, "mean_absolute_difference_as_percent_of_the_mean_size": 18.8, "mean_absolute_difference_in_changes_between_members_as_percent_of_their_mean_size": 15.6}, "RPBE against r²SCAN+rVV10": {"on_each_member's_sign": {"agree": 2, "disagree": 1}, "on_each_pair's_order": {"agree": 3, "disagree": 0}, "mean_difference": 0.99, "mean_absolute_difference_as_percent_of_the_mean_size": 143.5, "mean_absolute_difference_in_changes_between_members_as_percent_of_their_mean_size": 16.2}}}, {"quantity": "the adsorption energy, in eV", "methods_and_checks": ["Plane-wave PAW DFT on slabs in the DFT code, with no zero-point terms. A learned potential proposed the structures, r²SCAN+rVV10 converged them, and any other method is a single point on those. This sort of step missed our check against measurements. Against 3 measured activation energies of hydrides' and HCl's sticking on Si(001) and Ge(001), with zero-point terms added and the lowest of our mechanisms for each, r²SCAN+rVV10 was off by 0.33 eV on average (98% of their mean size), and too low in each. On the same structures the error was 0.26 eV (77%) in HSE06-D3(BJ), 0.21 eV (62%) in rev-vdW-DF2, 0.19 eV (57%) in RPBE. An apparent activation energy of sticking is only a rough measure of the saddle's energy from the gas. RPBE has no dispersion term, so can put a state that dispersion binds, as it does a large adsorbed molecule, far too high. The methods' agreement is therefore also counted without it."], "members": [{"member": "(001)-β2(2×4), at the two atoms of one dimer (bare As and bare As)", "r²SCAN+rVV10": -0.83, "HSE06-D3(BJ)": -0.92, "rev-vdW-DF2": -0.56, "RPBE": 0.25}, {"member": "(110), at two bonded surface atoms (bare In and bare As)", "r²SCAN+rVV10": -1.06, "HSE06-D3(BJ)": -1.19, "rev-vdW-DF2": -0.81, "RPBE": 0.13, "ωB97M-V": -1.01}, {"member": "(111)B-2×2, at two atoms of one trimer (bare As and bare As)", "note": "Its own record lists a doubt. In its lowest product a fragment is also bonded to a further atom of the surface, and other members may have missed such a form. ", "r²SCAN+rVV10": -0.64, "HSE06-D3(BJ)": -0.81, "rev-vdW-DF2": -0.53, "RPBE": 0.28}], "agreement": {"margin": 0.03, "all methods but RPBE": {"on_each_member's_sign": {"agree": 3, "disagree": 0}, "on_each_pair's_order": {"agree": 2, "disagree": 0, "too_close_to_tell": 1}}, "all methods": {"on_each_member's_sign": {"agree": 0, "disagree": 3}, "on_each_pair's_order": {"agree": 2, "disagree": 0, "too_close_to_tell": 1}}, "HSE06-D3(BJ) against r²SCAN+rVV10": {"on_each_member's_sign": {"agree": 3, "disagree": 0}, "on_each_pair's_order": {"agree": 3, "disagree": 0}, "mean_difference": -0.13, "mean_absolute_difference_as_percent_of_the_mean_size": 15.4, "mean_absolute_difference_in_changes_between_members_as_percent_of_their_mean_size": 19.0}, "rev-vdW-DF2 against r²SCAN+rVV10": {"on_each_member's_sign": {"agree": 3, "disagree": 0}, "on_each_pair's_order": {"agree": 2, "disagree": 0, "too_close_to_tell": 1}, "mean_difference": 0.21, "mean_absolute_difference_as_percent_of_the_mean_size": 24.9, "mean_absolute_difference_in_changes_between_members_as_percent_of_their_mean_size": 38.1}, "RPBE against r²SCAN+rVV10": {"on_each_member's_sign": {"agree": 0, "disagree": 3}, "on_each_pair's_order": {"agree": 2, "disagree": 0, "too_close_to_tell": 1}, "mean_difference": 1.06, "mean_absolute_difference_as_percent_of_the_mean_size": 126.1, "mean_absolute_difference_in_changes_between_members_as_percent_of_their_mean_size": 64.3}}}, {"quantity": "the reaction energy, in eV", "methods_and_checks": ["Plane-wave PAW DFT on slabs in the DFT code, with no zero-point terms. A learned potential proposed the structures, r²SCAN+rVV10 converged them, and any other method is a single point on those. This sort of step missed our check against measurements. Against 3 measured activation energies of hydrides' and HCl's sticking on Si(001) and Ge(001), with zero-point terms added and the lowest of our mechanisms for each, r²SCAN+rVV10 was off by 0.33 eV on average (98% of their mean size), and too low in each. On the same structures the error was 0.26 eV (77%) in HSE06-D3(BJ), 0.21 eV (62%) in rev-vdW-DF2, 0.19 eV (57%) in RPBE. An apparent activation energy of sticking is only a rough measure of the saddle's energy from the gas. RPBE has no dispersion term, so can put a state that dispersion binds, as it does a large adsorbed molecule, far too high. The methods' agreement is therefore also counted without it."], "members": [{"member": "(001)-β2(2×4), at the two atoms of one dimer (bare As and bare As)", "r²SCAN+rVV10": -1.33, "HSE06-D3(BJ)": -1.52, "rev-vdW-DF2": -1.06, "RPBE": -0.33}, {"member": "(110), at two bonded surface atoms (bare In and bare As)", "r²SCAN+rVV10": -1.14, "HSE06-D3(BJ)": -1.36, "rev-vdW-DF2": -0.9, "RPBE": 0.08, "ωB97M-V": -1.24}, {"member": "(111)B-2×2, at two atoms of one trimer (bare As and bare As)", "note": "Its own record lists a doubt. In its lowest product a fragment is also bonded to a further atom of the surface, and other members may have missed such a form. ", "r²SCAN+rVV10": -1.11, "HSE06-D3(BJ)": -1.4, "rev-vdW-DF2": -0.86, "RPBE": 0.18}], "agreement": {"margin": 0.03, "all methods but RPBE": {"on_each_member's_sign": {"agree": 3, "disagree": 0}, "on_each_pair's_order": {"agree": 2, "disagree": 1}}, "all methods": {"on_each_member's_sign": {"agree": 1, "disagree": 2}, "on_each_pair's_order": {"agree": 2, "disagree": 1}}, "HSE06-D3(BJ) against r²SCAN+rVV10": {"on_each_member's_sign": {"agree": 3, "disagree": 0}, "on_each_pair's_order": {"agree": 2, "disagree": 0, "too_close_to_tell": 1}, "mean_difference": -0.233, "mean_absolute_difference_as_percent_of_the_mean_size": 19.6, "mean_absolute_difference_in_changes_between_members_as_percent_of_their_mean_size": 45.5}, "rev-vdW-DF2 against r²SCAN+rVV10": {"on_each_member's_sign": {"agree": 3, "disagree": 0}, "on_each_pair's_order": {"agree": 2, "disagree": 0, "too_close_to_tell": 1}, "mean_difference": 0.253, "mean_absolute_difference_as_percent_of_the_mean_size": 21.2, "mean_absolute_difference_in_changes_between_members_as_percent_of_their_mean_size": 13.6}, "RPBE against r²SCAN+rVV10": {"on_each_member's_sign": {"agree": 1, "disagree": 2}, "on_each_pair's_order": {"agree": 2, "disagree": 0, "too_close_to_tell": 1}, "mean_difference": 1.17, "mean_absolute_difference_as_percent_of_the_mean_size": 98.0, "mean_absolute_difference_in_changes_between_members_as_percent_of_their_mean_size": 131.8}}}]}